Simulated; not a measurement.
{"formula": "Ti3SnC2", "space_group": "P6_3/mmc", "property": "Mössbauer parameters", "of": {"nucleus": "119Sn"}, "method": {"name": "r²SCAN", "program": "dft", "known_error": "In our tests its isomer shifts missed 27 measured ones by 0.12 mm/s on average, and its splittings were typically a quarter off, and too large for tin(II)."}, "notes": ["The parameters are for atoms at rest. Velocities are for the γ ray of 23.87 keV. The splitting has the sign of eQVzz, for the excited level's tabulated quadrupole moment Q of −132 mb (Stone, IAEA, INDC(NDS)-0833, 2021).", "The isomer shift is against CaSnO₃ or SnO₂, from the density at the nucleus by a straight line that is fitted to the measured shifts of 27 sites. How well it ranks similar crystals hasn't been tested.", "Spin–orbit coupling is left out, which can move the gradients at and beside Sn. In our tests it moved some heavy elements' by next to nothing, and Bi's in Bi₂Se₃ by over half."], "values": {"sites": {"Sn": {"isomer_shift_mm_per_s": 2.04, "quadrupole_splitting_mm_per_s": 2.42, "Vzz_1e21_V_per_m2": -29.1, "asymmetry": 0, "Vzz_axis": "along c"}}}, "structure": {"cell": {"a": 3.138, "c": 18.67}, "sites": [["Ti", "2a", 0, 0, 0], ["Ti", "4f", "1/3", "2/3", 0.1245], ["Sn", "2b", 0, 0, 0.25], ["C", "4f", "1/3", "2/3", 0.5685]], "relaxed_in": "r²SCAN", "starting_structure": "a calculated one from the Materials Project"}, "ground_state": {"method": "r²SCAN", "program": "dft", "energy_above_hull_meV_per_atom": 0, "magnetic_order": "none"}, "notes_on_the_results": {"notes": ["By Löwdin's projections, Sn's valence shell holds 1.45 s and 2.93 p electrons, of which the p orbital along the axis of Vzz holds 1.26 electrons, and the two across it 0.83 each on average. These counts move charge from anions to cations, so they compare only between sites with like neighbours, and to about 0.03 electron. In our tests such counts followed large changes of a gradient, but not always those of about 10%. In a few test crystals an s electron was worth about +3.6 mm/s of shift, and a p electron −0.4."]}, "run_times": {"this_property": ["r²SCAN single point with electric field gradients (12 atoms, 1,600 k-points): 8 s on 16 vCPUs (AMD EPYC).", "r²SCAN single point with electric field gradients (12 atoms, 768 k-points): 14 s on 4 vCPUs (AMD EPYC).", "r²SCAN single point (12 atoms, 768 k-points): 21 s on 4 vCPUs (AMD EPYC).", "Together these used 4.5 vCPU-minutes."]}}